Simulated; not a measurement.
{"formula": "Cu3Mg(OH)6Cl2", "space_group": "P-3m1", "property": "sound speeds, the Debye temperature, and rough estimates of the thermal conductivity", "method": {"name": "Christoffel's equation for sound, starting from the crystal as relaxed in revPBE+D3", "program": "dft", "run_in": "revPBE+D3", "by_quantity": ["Debye temperature, longitudinal speed of sound, transverse speed of sound: revPBE+D3, from the elastic constants"], "in_general": "The elastic constants, from strained cells in the ground state's own method, give the speeds and the Debye temperature. Cahill's model gives the conductivity of a glass, and Slack's formula a rough one for the crystal, with no scattering calculated and the anharmonicity guessed from Poisson's ratio. In our test on 51 measured crystals, with r²SCAN's elastic constants, Slack's was typically off by a factor of 2.6, either way. The ground state's own program gives the stresses. Our own scripts fit the elastic constants to them, and apply the published formulas."}, "values": {"longitudinal_sound_speed_of_a_polycrystal_in_km/s": 4.95, "shear_sound_speed_of_a_polycrystal_in_km/s": 2.84, "Debye_mean_of_the_sound_speeds_in_km/s": 3.12, "highest_sound_speed_in_any_direction_in_km/s": 5.53, "lowest_sound_speed_in_any_direction_in_km/s": 2.53, "acoustic_impedance_of_a_polycrystal_in_MRayl": 16.6, "Debye_temperature_from_the_elastic_constants_in_K": 422, "least_lattice_thermal_conductivity_at_300_K_by_Cahill's_model_in_W/(m_K)": 1.08, "lattice_thermal_conductivity_at_300_K_by_Slack's_formula_in_W/(m_K)": 2.4}, "structure": {"cell": {"a": 6.254, "c": 5.663}, "sites": [["Cu", "3e", 0.5, 0, 0], ["Mg", "1a", 0, 0, 0], ["O", "6i", 0.1743, 0.8257, 0.1632], ["H", "6i", 0.2017, 0.7983, 0.3287], ["Cl", "2d", "1/3", "2/3", 0.621]], "relaxed_in": "revPBE+D3", "starting_structure": "a measured one from the Crystallography Open Database"}, "notes_on_the_results": {"notes": ["Sound, from the elastic constants by the DFT code's revPBE+D3: in a polycrystal 4.95 km/s lengthwise and 2.84 in shear, from a bulk modulus of 46.1 GPa, a shear modulus of 27.0 GPa and a density of 3.36 g/cm³. Its acoustic impedance is 16.6 MRayl.", "The three waves' speeds in km/s are 5.53, 3.18 and 2.53 along a; 4.29, 2.54 and 2.54 along c. Over all directions they range from 2.53 to 5.53.", "Debye temperature: 422 K, from a mean speed of 3.12 km/s, which is over the single crystal's directions and weights the slowest waves most.", "Cahill's model gives 1.08 W/(m K) at 300 K for the conductivity that its lattice would have as a glass, which is roughly the least that it could have.", "Slack's formula gives 2.4 W/(m K) at 300 K, for 18 atoms in the primitive cell and a Grüneisen parameter of 1.52, which is only guessed from Poisson's ratio, 0.25. No scattering of phonons was calculated."]}, "run_times": {"this_calculation": ["revPBE+D3 relaxation in a fixed cell for the elastic constants, 9 runs (36 atoms, 128 k-points, spin-polarised): from 40 s (3 steps) to 1.9 min (5 steps) on 16 vCPUs (AMD EPYC), summing to 11 min."]}}